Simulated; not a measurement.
{"formula": "CuAlO2", "space_group": "R-3m", "property": "an insulator's onset of absorption, refractive index and limiting solar efficiency", "method": {"name": "an absorption spectrum, starting from the crystal as relaxed in r²SCAN", "program": "dft", "settings": {"gap": "own", "wavelength": 589, "thickness": 500}, "run_in": "r²SCAN", "by_quantity": ["optical gap: r²SCAN with independent particles and r²SCAN's gap, where absorption reaches 1 per μm; by direct transitions alone, 0.61 eV above the indirect gap", "birefringence: r²SCAN with independent particles and r²SCAN's gap, at 589 nm; in size", "birefringence: r²SCAN with independent particles and r²SCAN's gap, at long wavelengths; in size", "electronic permittivity: r²SCAN with independent particles and r²SCAN's gap; a mean over directions", "refractive index: r²SCAN with independent particles and r²SCAN's gap, at 589 nm; a mean over directions", "refractive index: r²SCAN with independent particles and r²SCAN's gap, at long wavelengths; a mean over directions"], "in_general": "Direct transitions are summed as independent particles, usually on r²SCAN's bands, and all are moved by one shift, to the chosen method's least direct gap. Excitons, local fields, phonons and spin–orbit coupling are left out. Abbe numbers are typically a quarter too high, and absorption near the edge is often only half the measured. The DFT code gives the shifted dielectric function and the gap's transitions, from few k-points, since it interpolates by k·p theory. Our own scripts work out the absorption, indices, Kane energy and a film's limiting efficiency under NREL's ASTM G173 spectrum."}, "structure": {"cell": {"a": 2.845, "c": 16.943}, "sites": [["Cu", "3a", 0, 0, 0], ["Al", "3b", 0, 0, 0.5], ["O", "6c", 0, 0, 0.1098]], "relaxed_in": "r²SCAN", "starting_structure": "a calculated one from the Materials Project"}, "values": {"photon_energy_at_which_absorption_reaches_1_per_μm_in_eV": "2.86 (by direct transitions alone, 0.61 eV above the indirect gap)", "height_of_the_onset_of_absorption_above_the_band_gap_in_eV": 0.61, "Kane_energy_of_the_transition_across_the_least_direct_gap_in_eV": 3.05, "spread_of_the_onset_of_absorption_between_polarisations_in_eV": 0.08, "absorption_coefficient_at_589_nm_in_per_μm": 0, "limiting_solar_efficiency_of_a_film_500_nm_thick_in_%": 4.7, "refractive_index_at_589_nm": 2.54, "refractive_index_at_589_nm_if_that_lies_below_the_direct_gap": 2.54, "long-wave_refractive_index_by_independent_particles": 2.3, "electronic_permittivity_by_independent_particles": 5.27, "birefringence_at_589_nm": 0.609, "birefringence_at_589_nm_if_that_lies_below_the_direct_gap": 0.609, "long-wave_birefringence_by_independent_particles": 0.371, "Abbe_number": null}, "notes_on_the_results": {"notes": ["Optical spectrum by independent particles, in the DFT code with r²SCAN, without excitons, local fields, phonons or spin–orbit coupling. The least direct gap is the same as in r²SCAN, 2.86 eV. The band gap in r²SCAN is 2.24 eV, and without phonons nothing is absorbed between the two.", "The transition across r²SCAN's least direct gap, at a point near k = (0.46, 0, 1.02), is allowed: its Kane energy 2|p|²/m is 3.05 eV, as a mean over polarisations (4.5 across c and 0.07 along c).", "Averaged over polarisations, absorption reaches 1 per μm (10⁴ cm⁻¹) at 2.86 eV, which is 0.61 eV above the band gap of 2.24 eV, and 10 per μm at 2.90 eV. At 589 nm (2.10 eV) there is none.", "The polarisations' onsets lie close together: their spread, from where one reaches 1 per μm to where all do, is 0.08 eV.", "Up to 10 eV, the mean ε₂ has peaks of 7.9 at 4.2 eV, 2.3 at 6.9 eV and 1.4 at 8.5 eV.", "With the ions held, the mean permittivity is 5.27 in the static limit, for a long-wave index of 2.30 and a birefringence of 0.371. At 589 nm the mean refractive index is 2.54 (2.72 across c and 2.11 along c), with a birefringence of 0.609. The mean index rises by 0.2930 from 656 to 486 nm, for an Abbe number of 5.2, which doesn't count, since with phonons the crystal would absorb some of that light across its indirect gap.", "Sunlight (AM1.5G) offers 9.9 mA/cm² above the band gap of 2.24 eV, of which a film 500 nm thick on a mirror, with no reflection at its front, absorbs 2.7 by direct transitions. With only the radiative loss of a perfect absorber with that gap, the film's efficiency would be 4.7%."]}, "run_times": {"this_calculation": ["r²SCAN single point with independent-particle optics, 2 runs (4 atoms, 400 k-points): 4 s (1 k-point for the optics, 7 empty bands) and 14 s (11 empty bands) on 4 vCPUs (AMD EPYC)."]}}